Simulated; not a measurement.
{"series": "Capture at the levels of Au_Ga in crystalline InGaZnO₄, with Ga and Zn ordered in rows", "what_changes": "the charge", "about": "These values are gathered from the members' own records, and the series may have further members that aren't given here. A pair of members is compared in the methods that have both. The methods disagree on it if two put it in opposite orders, each by more than any stated margin, and it's otherwise too close to tell if one is within that margin. Signs are counted likewise. A percentage is null where the mean size is within the margin. Agreement between methods doesn't show that they're right.", "quantities": [{"quantity": "the level above the valence band, in eV", "methods_and_checks": ["DFT, in supercells of 120 to 224 sites, with the screened hybrid HSE06, r²SCAN with 1/ε∞ of exact exchange (DD-r²SCAN), the middle-range hybrid HISS and plain r²SCAN. Each has its own band edges and its own curves, along the line between the two charges' minima. A small v is a vacancy. HSE06's levels passed their lab check, missing 55 measured ones, mostly in Si, Ge and GaN, by 0.13 eV on average (10% of the gap), while HISS's and r²SCAN's failed it. HSE06's differences within a host missed by 0.14 eV, nearly their own mean size, its only three in oxides were about 0.4 eV too shallow, and no gate oxide or silicon nitride was checked."], "members": [{"member": "(+1/0)", "HSE06": 0.69, "DD-r²SCAN": 1.23, "HISS": 1.09, "r²SCAN": 0.02}, {"member": "(0/-1)", "HSE06": 2.52, "DD-r²SCAN": 2.94, "HISS": 2.99, "r²SCAN": 1.66}], "agreement": {"margin": 0.03, "all methods": {"on_each_member's_sign": {"disagree": 0}, "on_each_pair's_order": {"disagree": 0}}, "DD-r²SCAN against HSE06": {"on_each_member's_sign": {"agree": 2, "disagree": 0}, "on_each_pair's_order": {"disagree": 0}, "mean_difference": 0.48, "mean_absolute_difference_as_percent_of_the_mean_size": 29.9, "mean_absolute_difference_in_changes_between_members_as_percent_of_their_mean_size": 6.6}, "HISS against HSE06": {"on_each_member's_sign": {"agree": 2, "disagree": 0}, "on_each_pair's_order": {"disagree": 0}, "mean_difference": 0.435, "mean_absolute_difference_as_percent_of_the_mean_size": 27.1, "mean_absolute_difference_in_changes_between_members_as_percent_of_their_mean_size": 3.8}, "r²SCAN against HSE06": {"on_each_member's_sign": {"disagree": 0}, "on_each_pair's_order": {"disagree": 0}, "mean_difference": -0.765, "mean_absolute_difference_as_percent_of_the_mean_size": 47.7, "mean_absolute_difference_in_changes_between_members_as_percent_of_their_mean_size": 10.4}}}, {"quantity": "the mean of the two charges' relaxation energies, in eV", "methods_and_checks": ["DFT, in supercells of 120 to 224 sites, with the screened hybrid HSE06, r²SCAN with 1/ε∞ of exact exchange (DD-r²SCAN), the middle-range hybrid HISS and plain r²SCAN. Each has its own band edges and its own curves, along the line between the two charges' minima. A small v is a vacancy. These missed their lab check: 20 in HSE06, mostly in GaN, were too large by 0.17 eV on average (53% of their mean), as an offset and not a factor, though changes within a host were good to 28%."], "members": [{"member": "(+1/0)", "note": "r²SCAN's rests on an extended curve.", "HSE06": 0.86, "DD-r²SCAN": 0.91, "HISS": 0.99, "r²SCAN": 0.6}, {"member": "(0/-1)", "note": "r²SCAN's rests on an extended curve.", "HSE06": 1.25, "DD-r²SCAN": 1.33, "HISS": 1.44, "r²SCAN": 1.05}], "agreement": {"margin": 0.03, "all methods": {"on_each_member's_sign": {"agree": 2, "disagree": 0}, "on_each_pair's_order": {"disagree": 0}}, "DD-r²SCAN against HSE06": {"on_each_member's_sign": {"agree": 2, "disagree": 0}, "on_each_pair's_order": {"disagree": 0}, "mean_difference": 0.065, "mean_absolute_difference_as_percent_of_the_mean_size": 6.2, "mean_absolute_difference_in_changes_between_members_as_percent_of_their_mean_size": 7.7}, "HISS against HSE06": {"on_each_member's_sign": {"agree": 2, "disagree": 0}, "on_each_pair's_order": {"disagree": 0}, "mean_difference": 0.16, "mean_absolute_difference_as_percent_of_the_mean_size": 15.2, "mean_absolute_difference_in_changes_between_members_as_percent_of_their_mean_size": 15.4}, "r²SCAN against HSE06": {"on_each_member's_sign": {"agree": 2, "disagree": 0}, "on_each_pair's_order": {"disagree": 0}, "mean_difference": -0.23, "mean_absolute_difference_as_percent_of_the_mean_size": 21.8, "mean_absolute_difference_in_changes_between_members_as_percent_of_their_mean_size": 15.4}}}, {"quantity": "the classical barrier to capturing an electron, in eV, where the level is in the gap and the curves give one under 2.5", "methods_and_checks": ["DFT, in supercells of 120 to 224 sites, with the screened hybrid HSE06, r²SCAN with 1/ε∞ of exact exchange (DD-r²SCAN), the middle-range hybrid HISS and plain r²SCAN. Each has its own band edges and its own curves, along the line between the two charges' minima. A small v is a vacancy. These missed their lab check: half of 16 in HSE06 were 0.12 to 2.3 eV where the measured activation energy is under 0.09, so a high one doesn't show that the real capture is slow."], "members": [{"member": "(+1/0)"}, {"member": "(0/-1)", "DD-r²SCAN": 0.01, "HISS": 0.04}]}, {"quantity": "the classical barrier to capturing a hole, in eV, where the level is in the gap and the curves give one under 2.5", "methods_and_checks": ["DFT, in supercells of 120 to 224 sites, with the screened hybrid HSE06, r²SCAN with 1/ε∞ of exact exchange (DD-r²SCAN), the middle-range hybrid HISS and plain r²SCAN. Each has its own band edges and its own curves, along the line between the two charges' minima. A small v is a vacancy. These missed their lab check: half of 16 in HSE06 were 0.12 to 2.3 eV where the measured activation energy is under 0.09, so a high one doesn't show that the real capture is slow."], "members": [{"member": "(+1/0)", "note": "DD-r²SCAN's rests on an extended curve.", "HSE06": 0.01, "DD-r²SCAN": 0.04, "HISS": 0.0}, {"member": "(0/-1)"}]}]}